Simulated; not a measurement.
{"film": "RuSi", "face": "CsCl-type RuSi(110)", "precursor": "RuCp2", "co_reactants": ["SiCl4", "H2"], "abbreviations": {"CpH": "cyclopentadiene, C5H6", "Cp": "cyclopentadienyl, C5H5"}, "about": "A calculated cycle of thermal atomic layer deposition (ALD), in growth on one face of the film itself, so it says nothing of nucleation on another material. Its values are calculated, and use a measurement only where they say so. The precursor and the process may never have been tried, and volatility wasn't calculated. * marks an adsorbed species, (g) a gas and (s) a solid. Formulas show which atoms are joined, and no multiple bonds.", "caveat": "In rev-vdW-DF2's tests of this slab with Cl, CO and an adatom, a finer k-mesh than the energies' moved an energy of adsorption by up to 0.03 eV (1.5%), a wider cell (where the site was the same) by 0.02 eV (1.1%), and more held layers by 0.04 eV (2.2%), where the percentages are of those energies' mean size. The film is taken to be this form of the crystal, though it may grow in another, or be amorphous.", "series": ["Thermal ALD on CsCl-type RuSi(110) with SiCl4 and then H2, in which the metal's precursor changes", "Thermal ALD on CsCl-type RuSi(110) from RuCp2, in which the co-reactant changes", "Thermal ALD from RuCp2 and SiCl4 and then H2, in which the film or its face changes"], "conditions": "RuCp2 at 10 Pa for 2 s, then SiCl4 at 100 Pa for 10 s, then H2 at 100 Pa for 10 s, each followed by 5 s in vacuum.", "method": {"slab": "The slab was cut from the crystal at rev-vdW-DF2's lattice (a = 2.931 Å), and is 6.3 Å thick, with its lowest 50% of atoms held and Ru and Si outermost. In rev-vdW-DF2 it had the lowest surface energy of 8 endings of 5 low-index faces that aren't polar, each in its smallest cell, at chemical potentials midway between those of the film's equilibria with its two neighbouring solids.", "dft": "Plane-wave PAW DFT in our DFT code. Each adsorbed fragment and each step was calculated alone on a slab about 11 to 14 Å wide. Learned potentials proposed poses and paths, and rev-vdW-DF2 gave the structures and the adsorbates' harmonic vibrations. r²SCAN+rVV10, optB88-vdW and RPBE are single points on those. optB88-vdW is close kin to rev-vdW-DF2, so their agreement shows little. RPBE has no dispersion, and can leave a molecule unbound on those structures, which acts as a false barrier to its landing, so its kinetics means little for bulky precursors.", "network": "The steps were listed by rule: the loss of each ligand, the scissions of small fragments, chosen transfers of H and of ligands, and the ways to volatile products. A step outside that list may be faster. A metal complex or silane that any of our cycles doses is taken only in the pose in which it lands, even where a step makes it on the face. Some have a form that is lower by 0.2 to about 2 eV, so such a step can be far too slow. A larger ligand breaks down only by the one or two routes that a rough search with the learned potential PET-MAD found easiest, and takes H in one order. That choice matters: for one Ru precursor, adding other cycles' carbon fragments cut the growth 7 to 600 times, and the precursor's own deposition thousands of times.", "rates": "Harmonic transition-state theory, on the adsorbates' own modes less a saddle's lowest, with those under 50 cm⁻¹ raised to that, and ideal gases with their full entropy. There's no tunnelling, and equivalent paths count once. Diffusion and a molecule's landing in its adsorbed state are assumed to have no barrier. An atom joins or leaves a solid, with no barrier, as a bare adatom. On a flat face a lone one usually lies well above the solid, so the last ligand may leave more easily at a real step or island. A metal atom can also do so with one of the face's O, as at a kink, and in a further run with one halogen. Either can give etching, which may or may not be real. Where DFT's layers of a compound film's own elements, or of Al or Zn, gather into islands, atoms also pass straight between those and the solids, which can speed etching as well as growth, though a step's values are a lone adatom's. Other atoms first have to leave theirs.", "simulation": "Our own mean-field rate equations, with 15 sites a nm² and nothing fitted to measurements, ran from the clean face for up to 100 cycles. Residues can go on building up for thousands, so even a growth that isn't marked as still changing may later fall, or stop. By-products never return, one with a metal, Si or B but no C or H leaves no faster than its vapour pressure in that functional allows (where it isn't also a reactant, and the calculated solids and 100 Pa of O2 can make it up; RPBE's is often many powers of ten above the others', and can give false etching), and the face keeps its structure. In a cycle, residues stay on top and block the face, and a solid that their chemical potentials favour is only noted. The precursor was also run by itself, on the steps that all its cycles on this face share, and once more with its metal's carbides, nitrides, oxides and phosphides free to grow and one atomic layer of the film within reach. Any carbon of its own can also become graphite, with no barrier, in a third such run, and in no other. In those three its own O, and its N except on a nitride, are crowded as its other fragments are. No other solid has a surface of its own, so the model can miss the growth of an oxide that ends a real window. The cycles ended sooner only where they repeated exactly, or were very slow to integrate. Any others are marked as still changing if their deposit varied by over 5% plus 0.005 atoms a nm² in the last 30, unless they swing. A swing's mean can depend on the time steps. The metal and each calculated compound of the film's two elements can grow, with no barrier to nucleation or to mixing, though a bare metal atom reaches a compound only through its pure solid, and one atomic layer of the earlier film can react in each cycle, or in the whole of a reactant's run by itself. Many windows rest on that depth. Si or B that nothing takes up stays adsorbed, so its dose limits itself by assumption. Bare foreign adatoms that are under 1e-20 a site name no solid, unless the face also holds islands of them, or bare carbon chains. A gas whose solids weren't calculated is assumed to have another halide's vapour pressure: RuCl3 takes RuI3's. In rev-vdW-DF2 at 300 °C, 37 pairs of one metal's like chlorides, bromides and iodides, of which at least one was under 100 Pa, differed by a mean 0.8 powers of ten (6% of the free energy of vaporisation), and Mo's and Rh's fluorides by up to 4.", "crowding": "A fragment's binding weakens as in DFT's layers of it, or of one with the same two or more atoms other than H, and steeply beyond the densest, which a small cell can make too sharp for a large ligand. Any other, and NH3, is raised by the layer's spreading pressure times its van der Waals footprint, and if it's volatile by at most its binding. Any attraction in DFT's layers is left out, unless single atoms gather into islands. A gas with a calculated vapour pressure counts as volatile above 1e-4 Pa, a sharp switch that can itself start or stop the growth. Only this cycle's own layers lend their curves, so another cycle on this face may crowd the same fragment differently. A molecule that may lie on top of the layer takes almost no room, so one that evaporates slowly can pile up past a layer. A metal complex's saddle is raised as its reactants are, and any other by the mean of its two sides. There are no hydrogen bonds between unlike species, so NH3 and H2O are hindered too much. In 5678 of our rev-vdW-DF2 calculations of a fragment or a saddle in a layer of another, made after this rule was chosen, the mean rise was 0.52 eV, and 0.80 eV by this rule, whose mean error was 0.50 eV (77% of the rises' mean size). 40% of those layers were of O, CO, Cl or F, and 75% on pure metals. A full layer can jam, since a step's products need their whole size in it, which can give a false lack of growth. Growth can be very sensitive to those sizes: making one residue 7% smaller cut one cycle's a hundredfold, and giving fragments that differ only in H their own sizes, in place of one, moved some onsets by over 200 K, in several functionals alike. The model also assumes that H crowds only H, that bare metal atoms crowd only each other, that a co-reactant's own O, N, halogen, Si, B, Al or Zn species crowd only each other (but for O beside a halide or oxide precursor), and that all the rest crowd each other. In DFT's layers those groups do crowd each other. The assumption stands in for a real layer's defects and for reactions on top of it, so the groups' amounts can add up to more than a real face holds. One further run has a single group. Where a layer was calculated in two cells, and its lone fragment binds more strongly in the wider one than in the narrower, that gain is left out, as is any smaller repulsion."}, "checks_against_measurements": ["This model missed our pass mark against published processes (70% of each outcome right, and temperatures within 50 K, better than guessing their median and 75% in order). So did an earlier version, whose cases guided its changes. It ran at its own doses, on flat faces, and is fitted to no case, but wasn't built blind to any. Growth counted, self-limited or not, at any temperature that the paper tried, unless one foreign solid stayed favoured. The figures are rev-vdW-DF2's. Its new cases are too few for a pass. Of 6 processes that grew the metal, it grew it in 3, but all of those are just old cases with one more dose. In 6 that grew an oxide or a nitride, it grew no metal, but nothing else either. For 7 precursors, its temperatures of decomposition were a mean 219 K from the published ones (42% of the absolute temperature; +162 K with its sign), or 120 K (23%; +40 K) if their carbon can become graphite, against 85 K for guessing their median. Many of the published ones are only upper bounds, and one is disputed. On the old cases, which are no test of the changes, it grew the metal in 19 of the 24 that did (RPBE in 4, and rev-vdW-DF2 in 2 if every adsorbate crowds every other), and wrongly in 3 of the 11 that didn't. It was off by 78 K (16%; +58 K) in 18 lowest reported temperatures of growth, against 47 K for guessing, and by 267 K (50%; +255 K) in 8 of decomposition, or 126 K (24%; +37 K) with graphite, against 86 K. Temperatures outside 50 to 650 °C count as those ends, and without graphite 9 of the 15 precursors didn't decompose below 650 °C. Most of the processes that grew the metal burn the ligands of Ru, Rh or Ir, and none confirms the model's growth from a chloride, or of a silicide or an aluminide.", "Against the tabulated enthalpies of 26 whole reactions of 12 precursors (halides, carbonyls and RuO₄), for each molecule of precursor, the mean absolute error was 1.57 eV (47% of the mean size) in rev-vdW-DF2, 1.59 (47%) in r²SCAN+rVV10, 1.94 (57%) in optB88-vdW and 1.76 (52%) in RPBE. Every one was too far uphill in every method, so the methods' spread doesn't show this error. VASP repeated three of them in all but RPBE, and was a further 0.05 to 0.36 eV uphill (2% to 13% of the error). In rev-vdW-DF2, 93 differences between them of over 0.3 eV (5.1 on average) were 15% off, and 95% had the right sign. So rev-vdW-DF2 missed our pass mark (0.5 eV and 15%). For 3 that burn two precursors' ligands, the mean absolute error was 5.53 eV (8.9% of the mean size) in rev-vdW-DF2, 4.46 (7.1%) in r²SCAN+rVV10, 5.67 (9.1%) in optB88-vdW and 4.88 (7.8%) in RPBE. So rev-vdW-DF2 missed our pass mark (the same).", "Against 15 barriers of small molecules on Ru, Rh, Ir and NiAl, derived from measurements (three are those of functionals that match molecular beams, one of them RPBE), the mean absolute error was 0.41 eV (46% of the mean size) in rev-vdW-DF2, 0.50 (55%) in r²SCAN+rVV10, 0.35 (39%) in optB88-vdW and 0.16 (18%) in RPBE. On average rev-vdW-DF2 put the 7 from the gas 0.56 eV (77%) too low, the 5 splittings on the surface 0.29 eV (31%) too low and the 3 recombinations 0.28 eV (22%) too high. In rev-vdW-DF2, 29 differences between them of over 0.2 eV (0.87 on average) were 58% off, and 86% had the right sign. So rev-vdW-DF2 missed our pass mark (0.2 eV and 25%, with differences under 50% off and 85% right in sign). RPBE met it. Trends between faces are barely tested. No measured case had a halogen, a precursor or a large ligand, or was on Mo or a silicide.", "Against 9 binding energies of H, O and small molecules on Ru, Rh and Ir, derived from measurements, the mean absolute error was 0.33 eV (29% of the mean size) in rev-vdW-DF2, 0.49 (43%) in r²SCAN+rVV10, 0.33 (29%) in optB88-vdW and 0.29 (25%) in RPBE. In rev-vdW-DF2, all of them were too strong. RPBE's error is mostly that of NH₃ and two alkanes, which it binds too weakly or not at all. In rev-vdW-DF2, 7 differences between them of over 0.2 eV (0.61 on average) were 25% off, and 100% had the right sign. So rev-vdW-DF2 missed our pass mark (0.2 eV and 25%, with differences under 50% off and 85% right in sign). Trends between faces are barely tested. No measured case had a halogen, a precursor or a large ligand, or was on Mo or a compound."], "this_network": {"fragments": 74, "steps": {"with a saddle": 93, "with no saddle on their lowest proposed path": 1, "with an estimated top": 3, "dropped, since a fragment of theirs falls apart by itself": 1}, "layers": 14}, "how_steps_are_given": "Each functional's list is the reaction energy and the barrier (electronic, in eV), and log10 of the rate constant per second at 200, 300 and 400 °C. All are for the bare face, and count from reactants that lie apart, so crowding changes them. A rate is the constant times each reactant's coverage, and a landing's is for one site at its dose's pressure. The bonds and the prefactor are rev-vdW-DF2's, and the prefactor goes with the electronic barrier at 300 °C. The lists of fastest steps rank only scissions, chosen transfers and desorption, and not additions or most other reverse steps, which may be faster.", "cycle": {"simulation": "rev-vdW-DF2's at 400 °C", "outcome": "self-limited growth", "its last cycle's balance for each Ru atom, to two figures, without traces but with side reactions, which an endless supply of gas can make huge": "RuCp2(g) + 1.1 SiCl4(g) + 6.2 H2(g) → 0.018 Ru2Si3(s) + 0.96 RuSi(s) + 0.11 CpH(g) + 0.087 SiCl2(g) + 3.6 C2H4(g) + 0.98 C2H2(g) + 0.27 CH4(g) + 4.2 HCl(g)", "route": "One closed route along that cycle's net flows, for one unit of RuSi. Others run beside it, so its net reaction needn't be the balance.", "net": {"reaction": "RuCp2(g) + SiCl4(g) + 7 H2(g) → RuSi(s) + 5 C2H4(g) + 4 HCl(g)", "electronic energy, and free energy at 200, 300 and 400 °C with each gas at 1 bar, in eV": {"rev-vdW-DF2": [1.59, 0.98, 0.77], "r²SCAN+rVV10": [1.56, 1.18, 0.95, 0.74], "optB88-vdW": [1.73, 1.34, 1.11, 0.91], "RPBE": [0.7, 0.31, 0.08, -0.12]}, "by_other_methods": {"about": "Enthalpy at 298 K, partly from measurement. The gases and the solid's free atoms are in each method, in Gaussians, with rev-vdW-DF2's vibrations. The atoms condense by their elements' measured enthalpies of sublimation (CRC Handbook, 2000), and a compound forms from its elements in rev-vdW-DF2. It has no spin–orbit coupling, whose lowering of a heavy atom would put deposition further downhill. No rate or simulation uses it. Against the tabulated enthalpies of 12 reductions of gaseous halides and oxides by H₂, the mean absolute error was 0.46 eV (20% of the mean size) in ωB97M-V, 0.55 (23%) in ωB97M(2) and 0.35 (15%) in CCSD(T). So ωB97M-V missed our pass mark (0.5 eV and 15%). On the 26 reactions by which the slabs' methods were checked, the mean absolute error was 0.72 eV (21% of the mean size) in ωB97M-V, 0.85 (25%) in ωB97M(2) and 0.32 (9.4%) in CCSD(T). On the 3 that burn ligands, the mean absolute error was 1.68 eV (2.7% of the mean size) in ωB97M-V, 1.68 (2.7%) in ωB97M(2) and 0.32 (2.1%) in CCSD(T) (on the 1 that gave a value). No scored case had Rh or Ir.", "enthalpy_at_25_°C_eV": {"CCSD(T)": 2.0, "ωB97M-V": 1.85, "ωB97M(2)": 2.55}}}, "doses": [{"dose": "RuCp2", "sum": "3 RuSi(s) + RuCp2(g) → Ru4Si3(s) + 2 CHCHC* + 3 H2(g) + 2 C2*", "steps": [{"step": "RuCp2(g) → RuCp2*", "rev-vdW-DF2": [-0.57, 0.0, 3.7, 3.7, 3.6], "r²SCAN+rVV10": [-0.71, 0.0, 3.7, 3.7, 3.6], "optB88-vdW": [-0.64, 0.0, 3.7, 3.7, 3.6], "RPBE": [0.42, 0.42, -4.5, -3.5, -2.7]}, {"step": "RuCp2* → Ru(cyclo[CCHCHCHCH])(Cp)* + H*", "rev-vdW-DF2": [-0.98, 0.32, 9.9, 10.3, 10.6], "r²SCAN+rVV10": [-0.97, 0.37, 9.4, 9.9, 10.2], "optB88-vdW": [-0.88, 0.39, 9.1, 9.6, 10.0], "RPBE": [0.08, 0.67, 6.2, 7.2, 8.0], "bonds_at_the_saddle": "C–H 1.57 Å", "log10_prefactor": 13.1}, {"step": "Ru(cyclo[CCHCHCHCH])(Cp)* → Ru(Cp)* + cyclo[CCHCHCHCH]*", "rev-vdW-DF2": [0.43, 1.12, 1.3, 3.3, 4.8], "r²SCAN+rVV10": [0.37, 1.12, 1.3, 3.4, 4.8], "optB88-vdW": [0.37, 1.09, 1.6, 3.6, 5.0], "RPBE": [0.26, 0.97, 2.9, 4.7, 5.9], "bonds_at_the_saddle": "Ru–C 3.26 Å", "log10_prefactor": 13.2}, {"step": "Ru(Cp)* → Ru(cyclo[CCHCHCHCH])* + H*", "rev-vdW-DF2": [0.67, 1.44, -1.7, 0.7, 2.4], "r²SCAN+rVV10": [0.72, 1.54, -2.8, -0.2, 1.6], "optB88-vdW": [0.79, 1.6, -3.4, -0.7, 1.2], "RPBE": [0.98, 1.73, -4.8, -1.9, 0.2], "bonds_at_the_saddle": "C–H 1.74 Å", "log10_prefactor": 13.3}, {"step": "Ru(cyclo[CCHCHCHCH])* → Ru* + cyclo[CCHCHCHCH]*", "note": "Its lowest proposed path only rose, with no saddle, so the barrier is a lower bound for that path.", "rev-vdW-DF2": [1.29, 1.74, -4.7, -1.5, 0.7], "r²SCAN+rVV10": [1.18, 1.79, -5.2, -1.9, 0.4], "optB88-vdW": [1.15, 1.6, -3.2, -0.3, 1.8], "RPBE": [1.38, 1.75, -4.8, -1.6, 0.7], "log10_prefactor": 13.8}, {"step": "cyclo[CCHCHCHCH]* → CHCHCHCHC*", "times": "2", "rev-vdW-DF2": [0.21, 1.29, -0.3, 2.0, 3.7], "r²SCAN+rVV10": [0.17, 1.36, -1.0, 1.5, 3.2], "optB88-vdW": [0.01, 1.35, -0.9, 1.6, 3.3], "RPBE": [0.22, 1.38, -1.2, 1.3, 3.1], "bonds_at_the_saddle": "C–C 2.08 Å", "log10_prefactor": 13.4}, {"step": "CHCHCHCHC* → CHCHCHC* + CH*", "times": "2", "rev-vdW-DF2": [0.71, 1.14, 1.1, 3.1, 4.6], "r²SCAN+rVV10": [0.69, 1.22, 0.2, 2.4, 3.9], "optB88-vdW": [0.98, 1.41, -1.8, 0.7, 2.5], "RPBE": [1.12, 1.35, -1.2, 1.2, 2.9], "bonds_at_the_saddle": "C–C 1.98 Å", "log10_prefactor": 13.1}, {"step": "CHCHCHC* → CHCHC* + CH*", "times": "2", "rev-vdW-DF2": [0.31, 1.54, -2.5, 0.2, 2.1], "r²SCAN+rVV10": [0.36, 1.6, -3.2, -0.3, 1.7], "optB88-vdW": [0.23, 1.63, -3.5, -0.6, 1.5], "RPBE": [0.34, 1.57, -2.8, 0.0, 1.9], "bonds_at_the_saddle": "C–C 2.14 Å", "log10_prefactor": 13.7}, {"step": "CH* → C* + H*", "times": "4", "rev-vdW-DF2": [0.42, 1.08, 3.0, 4.8, 6.1], "r²SCAN+rVV10": [0.34, 1.17, 2.0, 4.0, 5.4], "optB88-vdW": [0.44, 1.0, 3.9, 5.5, 6.7], "RPBE": [0.61, 1.19, 1.8, 3.8, 5.2], "bonds_at_the_saddle": "C–H 1.75 Å", "log10_prefactor": 14.3}, {"step": "2 C* → C2*", "times": "2", "note": "Its top isn't a converged saddle, but is held where a learned potential's was.", "rev-vdW-DF2": [-0.04, 0.5, 2.7, 4.3], "r²SCAN+rVV10": [0.17, 1.46, -2.1, 0.6, 2.5], "optB88-vdW": [-0.14, 1.2, 0.7, 2.9, 4.4], "RPBE": [-0.55, 1.02, 2.6, 4.4, 5.7], "log10_prefactor": 13.4}, {"step": "2 H* → H2*", "times": "3", "rev-vdW-DF2": [0.1, 0.2, 10.9, 11.2, 11.5], "r²SCAN+rVV10": [0.07, 0.17, 11.2, 11.5, 11.7], "optB88-vdW": [0.12, 0.24, 10.4, 10.8, 11.2], "RPBE": [0.05, 0.16, 11.3, 11.6, 11.8], "bonds_at_the_saddle": "H–H 1.32 Å", "log10_prefactor": 12.9}, {"step": "H2* → H2(g)", "times": "3", "rev-vdW-DF2": [0.35, 0.35, 11.5, 12.1, 12.4], "r²SCAN+rVV10": [0.48, 0.48, 10.1, 10.9, 11.4], "optB88-vdW": [0.26, 0.26, 12.5, 12.8, 13.1], "RPBE": [13.0, 13.1, 13.1], "log10_prefactor": 15.1}, {"step": "Ru* → Ru(s)", "reaction_energy_eV": {"rev-vdW-DF2": -1.86, "r²SCAN+rVV10": -1.65, "optB88-vdW": -1.77, "RPBE": -1.63}}, {"step": "4 RuSi(s) → Ru4Si3(s) + Si*", "times": "3/4", "reaction_energy_eV": {"rev-vdW-DF2": 1.35, "r²SCAN+rVV10": 1.62, "optB88-vdW": 1.16, "RPBE": 1.5}}, {"step": "4/3 Ru(s) + Si* → 1/3 Ru4Si3(s)", "times": "3/4", "reaction_energy_eV": {"rev-vdW-DF2": -1.29, "r²SCAN+rVV10": -1.57, "RPBE": -1.47}}]}, {"dose": "SiCl4", "sum": "Ru4Si3(s) + SiCl4(g) → 4 RuSi(s) + 4 Cl*", "steps": [{"step": "SiCl4(g) → SiCl4*", "rev-vdW-DF2": [-0.42, 0.0, 4.8, 4.8, 4.7], "r²SCAN+rVV10": [-0.52, 0.0, 4.8, 4.8, 4.7], "optB88-vdW": [-0.51, 0.0, 4.8, 4.8, 4.7], "RPBE": [0.4, 0.4, -2.8, -1.8, -1.0]}, {"step": "SiCl4* → SiCl3* + Cl*", "note": "Its top is the highest of several saddles.", "rev-vdW-DF2": [-1.08, 0.64, 5.7, 6.9, 7.7], "r²SCAN+rVV10": [-1.01, 0.72, 4.8, 6.1, 7.1], "optB88-vdW": [-0.97, 0.72, 4.8, 6.1, 7.0], "RPBE": [-0.61, 1.11, 0.7, 2.7, 4.1], "bonds_at_the_saddle": "Si–Cl 2.15 Å", "log10_prefactor": 12.5}, {"step": "SiCl3* → SiCl2* + Cl*", "rev-vdW-DF2": [0.38, 0.8, 4.7, 6.2, 7.2], "r²SCAN+rVV10": [0.47, 0.9, 3.7, 5.3, 6.5], "optB88-vdW": [0.44, 0.8, 4.7, 6.2, 7.3], "RPBE": [0.43, 0.81, 4.7, 6.2, 7.2], "bonds_at_the_saddle": "Si–Cl 4.38 Å", "log10_prefactor": 13.2}, {"step": "SiCl2* → SiCl* + Cl*", "rev-vdW-DF2": [0.42, 0.55, 6.7, 7.8, 8.5], "r²SCAN+rVV10": [0.42, 0.59, 6.4, 7.5, 8.2], "optB88-vdW": [0.49, 0.58, 6.4, 7.5, 8.2], "RPBE": [0.52, 0.65, 5.6, 6.9, 7.7], "bonds_at_the_saddle": "Si–Cl 2.58 Å", "log10_prefactor": 12.6}, {"step": "SiCl* → Cl* + Si*", "rev-vdW-DF2": [0.71, 0.82, 3.9, 5.4, 6.5], "r²SCAN+rVV10": [0.86, 0.99, 2.1, 4.0, 5.2], "optB88-vdW": [0.72, 0.79, 4.2, 5.7, 6.7], "RPBE": [1.0, 1.05, 1.4, 3.4, 4.7], "bonds_at_the_saddle": "Si–Cl 2.49 Å", "log10_prefactor": 12.6}, {"step": "Ru4Si3(s) + Si* → 4 RuSi(s)", "reaction_energy_eV": {"rev-vdW-DF2": -1.35, "r²SCAN+rVV10": -1.62, "optB88-vdW": -1.16, "RPBE": -1.5}}]}, {"dose": "H2", "sum": "2 CHCHC* + 10 H2(g) + 2 C2* + 4 Cl* → 5 C2H4(g) + 4 HCl(g)", "steps": [{"step": "CHCHC* → CHC* + CH*", "times": "2", "rev-vdW-DF2": [0.96, 1.49, -1.6, 1.1, 2.9], "r²SCAN+rVV10": [0.94, 1.5, -1.7, 1.0, 2.9], "optB88-vdW": [1.07, 1.61, -2.8, 0.1, 2.1], "RPBE": [1.08, 1.64, -3.2, -0.2, 1.8], "bonds_at_the_saddle": "C–C 2.09 Å", "log10_prefactor": 14.2}, {"step": "H2(g) → H2*", "times": "10", "rev-vdW-DF2": [-0.35, 0.0, 5.8, 5.7, 5.7], "r²SCAN+rVV10": [-0.48, 0.0, 5.8, 5.7, 5.7], "optB88-vdW": [-0.26, 0.0, 5.8, 5.7, 5.7], "RPBE": [0.0, 4.9, 4.8, 4.8]}, {"step": "H2* → 2 H*", "times": "10", "rev-vdW-DF2": [-0.1, 0.09, 12.7, 12.8, 12.8], "r²SCAN+rVV10": [-0.07, 0.09, 12.7, 12.8, 12.8], "optB88-vdW": [-0.12, 0.12, 12.4, 12.5, 12.6], "RPBE": [-0.05, 0.1, 12.6, 12.7, 12.8], "bonds_at_the_saddle": "H–H 1.32 Å", "log10_prefactor": 13.6}, {"step": "C2* + H* → CHC*", "times": "2", "rev-vdW-DF2": [-0.86, 0.71, 5.2, 6.5, 7.4], "r²SCAN+rVV10": [-0.96, 0.75, 4.8, 6.1, 7.1], "optB88-vdW": [-0.74, 0.66, 5.7, 6.9, 7.7], "RPBE": [-0.86, 0.74, 4.8, 6.2, 7.1], "bonds_at_the_saddle": "C–H 1.50 Å", "log10_prefactor": 12.7}, {"step": "CHC* + H* → CH2C*", "times": "4", "rev-vdW-DF2": [-0.85, 0.59, 6.3, 7.4, 8.2], "r²SCAN+rVV10": [-0.84, 0.6, 6.2, 7.3, 8.1], "optB88-vdW": [-0.92, 0.62, 5.9, 7.1, 7.9], "RPBE": [-0.91, 0.6, 6.2, 7.3, 8.1], "bonds_at_the_saddle": "C–H 1.62 Å", "log10_prefactor": 12.6}, {"step": "CH2C* + H* → CH2CH*", "times": "4", "rev-vdW-DF2": [-0.04, 0.21, 10.4, 10.8, 11.1], "r²SCAN+rVV10": [-0.1, 0.21, 10.5, 10.9, 11.1], "optB88-vdW": [-0.03, 0.25, 10.0, 10.4, 10.8], "RPBE": [-0.08, 0.21, 10.4, 10.8, 11.1], "bonds_at_the_saddle": "C–H 1.62 Å", "log10_prefactor": 12.7}, {"step": "2 CH* → C2H2*", "rev-vdW-DF2": [-0.45, 0.74, 5.1, 6.5, 7.5], "r²SCAN+rVV10": [-0.54, 0.74, 5.1, 6.5, 7.5], "optB88-vdW": [-0.45, 0.76, 4.9, 6.3, 7.3], "RPBE": [-0.65, 0.67, 5.8, 7.1, 8.0], "bonds_at_the_saddle": "C–C 1.99 Å", "log10_prefactor": 13.0}, {"step": "C2H2* + H* → CH2CH*", "rev-vdW-DF2": [-0.51, 0.33, 9.3, 9.9, 10.4], "r²SCAN+rVV10": [-0.51, 0.42, 8.3, 9.1, 9.7], "optB88-vdW": [-0.5, 0.37, 8.8, 9.5, 10.0], "RPBE": [-0.54, 0.31, 9.5, 10.1, 10.5], "bonds_at_the_saddle": "C–H 1.63 Å", "log10_prefactor": 12.8}, {"step": "CH2CH* + H* → C2H4*", "times": "5", "rev-vdW-DF2": [-0.3, 0.6, 6.5, 7.6, 8.5], "r²SCAN+rVV10": [-0.23, 0.73, 5.0, 6.5, 7.5], "optB88-vdW": [-0.39, 0.62, 6.3, 7.5, 8.3], "RPBE": [-0.57, 0.48, 7.8, 8.7, 9.4], "bonds_at_the_saddle": "C–H 1.70 Å", "log10_prefactor": 12.9}, {"step": "C2H4* → C2H4(g)", "times": "5", "rev-vdW-DF2": [0.98, 0.98, 6.7, 8.3, 9.5], "r²SCAN+rVV10": [1.08, 1.08, 5.6, 7.4, 8.7], "optB88-vdW": [0.92, 0.92, 7.3, 8.8, 9.9], "RPBE": [0.29, 0.29, 13.0, 13.1, 13.1], "log10_prefactor": 17.0}, {"step": "Cl* + H* → HCl*", "times": "4", "rev-vdW-DF2": [0.74, 0.8, 4.9, 6.3, 7.3], "r²SCAN+rVV10": [0.75, 0.88, 4.0, 5.6, 6.6], "optB88-vdW": [0.72, 0.8, 4.8, 6.2, 7.2], "RPBE": [0.59, 0.74, 5.5, 6.8, 7.7], "bonds_at_the_saddle": "Cl–H 1.51 Å", "log10_prefactor": 13.3}, {"step": "HCl* → HCl(g)", "times": "4", "rev-vdW-DF2": [0.25, 0.25, 11.9, 12.2, 12.4], "r²SCAN+rVV10": [0.33, 0.33, 11.1, 11.6, 11.9], "optB88-vdW": [0.25, 0.25, 11.9, 12.2, 12.4], "RPBE": [-0.18, 0.0, 13.0, 13.1, 13.1], "log10_prefactor": 14.5}]}]}, "competing_reactions": {"fastest_steps_of_each_reactant_and_ligand": {"RuCp2*": [{"step": "RuCp2* → RuCp2(g)", "rev-vdW-DF2": [0.57, 0.57, 10.6, 11.5, 12.1], "r²SCAN+rVV10": [0.71, 0.71, 9.1, 10.2, 11.0], "optB88-vdW": [0.64, 0.64, 9.8, 10.8, 11.5], "RPBE": [-0.42, 0.0, 13.0, 13.1, 13.1], "log10_prefactor": 16.5}, {"step": "RuCp2* + H* → Ru(Cp)* + CpH*", "note": "Its top isn't a converged saddle, but is held where a learned potential's was.", "rev-vdW-DF2": [-1.2, 10.8, 11.0, 11.1], "r²SCAN+rVV10": [-1.22, 0.19, 10.1, 10.4, 10.7], "optB88-vdW": [-1.11, 0.08, 11.4, 11.5, 11.6], "RPBE": [-0.4, 0.08, 11.3, 11.4, 11.5], "log10_prefactor": 12.1}, {"step": "RuCp2* → Ru(cyclo[CCHCHCHCH])(Cp)* + H*", "values": "as above"}], "SiCl4*": [{"step": "SiCl4* → SiCl4(g)", "rev-vdW-DF2": [0.42, 0.42, 11.8, 12.4, 12.8], "r²SCAN+rVV10": [0.52, 0.52, 10.7, 11.4, 11.9], "optB88-vdW": [0.51, 0.51, 10.8, 11.6, 12.1], "RPBE": [-0.4, 0.0, 13.0, 13.1, 13.1], "log10_prefactor": 16.0}, {"step": "SiCl4* → SiCl3* + Cl*", "values": "as above"}], "H2*": [{"step": "H2* → 2 H*", "values": "as above"}, {"step": "H2* → H2(g)", "values": "as above"}], "(Cp)*": [{"step": "(Cp)* → cyclo[CCHCHCHCH]* + H*", "rev-vdW-DF2": [0.36, 1.13, 3.2, 5.1, 6.5], "r²SCAN+rVV10": [0.33, 1.17, 2.9, 4.9, 6.2], "optB88-vdW": [0.3, 1.15, 3.1, 5.0, 6.4], "RPBE": [0.35, 1.02, 4.4, 6.1, 7.3], "bonds_at_the_saddle": "C–H 1.70 Å", "log10_prefactor": 15.1}]}, "the_precursor_alone": {"about": "One dose and purge of the precursor on the clean face at 400 °C, in rev-vdW-DF2's simulation.", "gases_given_off_less_taken_up_per_nm2": {"H2(g)": 3.0, "RuCp2(g)": -1.4, "C2H2(g)": 0.8}, "left_on_each_nm2": {"CHCHC*": 3.1, "C2*": 1.4, "CHC*": 0.11, "cyclo[CCHCHCHCH]*": 0.074}, "one_of_its_routes": "3 RuSi(s) + RuCp2(g) → Ru4Si3(s) + 2 CHCHC* + 3 H2(g) + 2 C2*", "steps": [{"step": "RuCp2(g) → RuCp2*", "values": "as above"}, {"step": "RuCp2* → Ru(cyclo[CCHCHCHCH])(Cp)* + H*", "values": "as above"}, {"step": "Ru(cyclo[CCHCHCHCH])(Cp)* → Ru(Cp)* + cyclo[CCHCHCHCH]*", "values": "as above"}, {"step": "Ru(Cp)* → Ru(cyclo[CCHCHCHCH])* + H*", "values": "as above"}, {"step": "Ru(cyclo[CCHCHCHCH])* → Ru* + cyclo[CCHCHCHCH]*", "values": "as above"}, {"step": "cyclo[CCHCHCHCH]* → CHCHCHCHC*", "times": "2", "values": "as above"}, {"step": "CHCHCHCHC* → CHCHCHC* + CH*", "times": "2", "values": "as above"}, {"step": "CHCHCHC* → CHCHC* + CH*", "times": "2", "values": "as above"}, {"step": "CH* → C* + H*", "times": "4", "values": "as above"}, {"step": "2 C* → C2*", "times": "2", "values": "as above"}, {"step": "2 H* → H2*", "times": "3", "values": "as above"}, {"step": "H2* → H2(g)", "times": "3", "values": "as above"}, {"step": "Ru* → Ru(s)", "values": "as above"}, {"step": "4 RuSi(s) → Ru4Si3(s) + Si*", "times": "3/4", "values": "as above"}, {"step": "4/3 Ru(s) + Si* → 1/3 Ru4Si3(s)", "times": "3/4", "values": "as above"}]}, "by_thermodynamics": {"about": "Each reactant's most favourable overall reaction by itself or with the film, whatever its rate, among the calculated solids and this network's gases, by rev-vdW-DF2's free energy at 300 °C.", "RuCp2": {"reaction": "RuCp2(g) → Ru(s) + 15/2 C(s) + 5/2 CH4(g)", "electronic energy, and free energy at 200, 300 and 400 °C with each gas at 1 bar, in eV": {"rev-vdW-DF2": [-4.56, -5.42, -5.58, -5.74], "r²SCAN+rVV10": [-4.64, -5.5, -5.66, -5.82], "optB88-vdW": [-4.73, -5.59, -5.76, -5.91], "RPBE": [-3.37, -4.23, -4.39, -4.54]}, "agreement": "The functionals agree on the sign at 300 °C, where they differ by up to 1.37 eV, or 26% of its mean size."}, "SiCl4": "none", "H2": "none"}, "decomposition_in_the_gas": {"method": "Single points in Gaussian bases in our DFT code, on PBE0-D3(BJ) structures, for the single steps that a search with the learned potential OrbMol-v2 found likeliest. Saddles have transition-state theory's rates, and bonds that break without one a ceiling, from rejoining at every collision. The rates are for 10 Pa of the vapour in 100 Pa of N2, and are forward ones alone, so less is lost where the products rejoin. Surfaces, chains and routes of several steps aren't counted, and can be far faster. Against 5 measured rates of silanes' and aluminium alkyls' eliminations at high pressure, the rates were off by a mean factor of 18.1 in ωB97M-V, 19.8 in PBE0-D3(BJ) and 86.0 in r²SCAN-D4. As free-energy barriers, in ωB97M-V, 8 differences between them of over 0.2 eV (0.68 on average) were 29% off, and 100% had the right sign. So ωB97M-V missed our pass mark (tenfold, with differences under 50% off and 85% right in sign). No transition metal's rate was checked, nor the slowing at low pressure. These rates aren't in the simulation.", "RuCp2": {"fastest_at_400_°C": "RuCp2 → Ru(cyclo[CCHCHCHCH])Cp + H", "log10 of a ceiling on the calculated channels' forward rate per second at 200, 300 and 400 °C": {"ωB97M-V": [-35.8, -26.4, -19.7], "PBE0-D3(BJ)": [-33.4, -24.4, -18.0], "r²SCAN-D4": [-32.1, -23.3, -17.1], "ωB97M(2)": [-35.1, -25.8, -19.2], "CCSD(T)": [-34.8, -25.5, -19.0]}}, "SiCl4": {"fastest_at_400_°C": "SiCl4 → SiCl3 + Cl", "log10 of a ceiling on the calculated channels' forward rate per second at 200, 300 and 400 °C": {"ωB97M-V": [-33.7, -25.2, -19.3], "PBE0-D3(BJ)": [-31.8, -23.6, -18.0], "r²SCAN-D4": [-31.6, -23.5, -17.9], "ωB97M(2)": [-33.3, -24.9, -19.1], "CCSD(T)": [-32.7, -24.4, -18.6]}}, "H2": {"fastest_at_400_°C": "H2 → 2 H", "log10 of a ceiling on the calculated channels' forward rate per second at 200, 300 and 400 °C": {"ωB97M-V": [-39.8, -31.6, -25.8], "PBE0-D3(BJ)": [-38.0, -30.1, -24.5], "r²SCAN-D4": [-39.4, -31.3, -25.6], "ωB97M(2)": [-39.8, -31.6, -25.8], "CCSD(T)": [-40.2, -31.9, -26.1]}}}}, "simulated_growth": {"about": "Simulated every 25 °C. Growth is the metal's atoms a nm² in the last cycle, and counts from 0.15. It's unlimited, as in chemical vapour deposition, if it's over 30 or if a dose of the precursor by itself still deposits over a quarter as much after 200 to 1,900 s of it, on the shared steps, which lack any traps or routes that this cycle's add. That deposit may then still be changing, by tenfold or more. What one reactant deposits otherwise is named at about that share, and etching is a net loss of the metal. Such rates assume an endless supply of gas. Self-limited growth needn't be saturated, since the cycle may clear the residues that stop a reactant by itself. A window is where growth is self-limited, the metal's share of the deposit is within 9 at.% of the film's, the precursor doesn't go on depositing with its residues, and no foreign solid is named. One is named only if it's favoured at the end of every dose (in unlimited growth, of the precursor's), among the elements and the incomplete set of compounds, nearly all binary, that were calculated. The face also has to hold over one atom a nm² of each of its foreign elements, even if only in whole ligands, so a solid may be favoured within a window too. Of several, the one that gains most for each of its atoms is named, though another may be more stable. All four functionals put every checked deposition from a halide, a carbonyl or RuO4 too far uphill, by about half of its enthalpy's mean size, so a lack of growth, or etching, may be false even where they agree.", "doubt": "At 375 °C in rev-vdW-DF2; 400 and 475 °C in r²SCAN+rVV10; 375 and 425 °C in optB88-vdW the deposit's ratio of Si to Ru is over an eighth off 1, so some or all of it is another silicide or the metal, though it counts as RuSi. Any metal from the precursor by itself grows at this compound face's rates, though it would soon cover the face, so such growth may be false. The precursor's carbon has no sink in the model's main runs, so any that stays shuts the face, and limits the growth by assumption. A lack of deposition by the precursor alone, or a window's upper end, is therefore no sign that it's stable. In the other limit, if its carbon can also become graphite with no barrier, which may be too easy, the precursor alone first goes on depositing at 350 °C in rev-vdW-DF2. Only bare C atoms and chains become graphite, so any other fragments can jam the face, and delay that by over 100 K. Whether rev-vdW-DF2 has a window rests on which adsorbates are assumed to crowd each other.", "rev-vdW-DF2": {"°C": [100, 150, 200, 250, 300, 350, 400], "Ru in a cycle": [0, 0, 0, 0.061, 0.82, 1.3, 1.4], "Si in a cycle": [0, 0, 0, 0.091, 1.2, 1.9, 1.4], "Ru from the precursor alone, with no sink for its carbon": [0, 0, 0, 0, 0.0097, 0, 0], "Ru from the precursor alone, if its residues can form solids, and its carbon graphite, with no barrier": [0, 0, 0, 0, 0.012, 0.63, 2.7], "still_changing_in_the_last_cycle": "100 °C", "C left in broken ligands by its first dose": [9.4, 9.4, 9.4, 9.4, 9.6, 10, 13], "at_250_°C_where_the_cycles_give_no_growth": {"left_on_each_nm2": {"Si*": 12, "Ru(cyclo[CCHCHCHCH])*": 1.6, "Ru(Cp)*": 1.4}, "most_limiting_step": "Ru(cyclo[CCHCHCHCH])* → Ru* + cyclo[CCHCHCHCH]*, in the dose and purge of SiCl4. Its barrier on the bare face is 1.74 eV. Made ten times faster both ways, it raises the growth a few cycles later from 0.061 to 0.43, the most of 14 tried that pile up no residue. Over the last 20 of 200 more cycles the mean growth is 0.43 with that haste, and 0.061 without. It makes a bare adatom, which real growth may not need."}}, "r²SCAN+rVV10": {"°C": [100, 150, 200, 250, 300, 350, 400], "Ru in a cycle": [0, 0, 0, 0.0067, 0.37, 1.1, 1.5], "Si in a cycle": [0, 0, 0, 0.01, 0.56, 1.6, 2.0], "Ru from the precursor alone, with no sink for its carbon": [0, 0, 0, 0, 0, 0.025, 0], "Ru from the precursor alone, if its residues can form solids, and its carbon graphite, with no barrier": [0, 0, 0, 0, 0, 0.071, 1.9], "still_changing_in_the_last_cycle": "100 °C", "C left in broken ligands by its first dose": [9.1, 9.4, 9.4, 9.4, 9.5, 9.7, 12], "at_275_°C_where_the_cycles_give_no_growth": {"left_on_each_nm2": {"Si*": 12, "Ru(Cp)*": 2.2, "Ru(cyclo[CCHCHCHCH])*": 0.75, "SiCl*": 0.083}, "most_limiting_step": "Ru(cyclo[CCHCHCHCH])* → Ru* + cyclo[CCHCHCHCH]*, in the dose and purge of SiCl4. Its barrier on the bare face is 1.79 eV. Made ten times faster both ways, it raises the growth a few cycles later from 0.067 to 0.43, the most of 14 tried that pile up no residue. Over the last 20 of 200 more cycles the mean growth is 0.43 with that haste, and 0.067 without. It makes a bare adatom, which real growth may not need."}}, "optB88-vdW": {"°C": [100, 150, 200, 250, 300, 350, 400], "Ru in a cycle": [0, 0, 0, 0.17, 0.96, 1.2, 1.2], "Si in a cycle": [0.024, 0, 0, 0.26, 1.4, 1.8, 1.3], "Ru from the precursor alone, with no sink for its carbon": [0, 0, 0, 0, 0.0057, 0.0062, 0], "Ru from the precursor alone, if its residues can form solids, and its carbon graphite, with no barrier": [0, 0, 0, 0, 0.0072, 0.2, 1.9], "C left in broken ligands by its first dose": [8.4, 9.2, 9.4, 9.4, 9.6, 11, 12], "at_225_°C_where_the_cycles_give_no_growth": {"left_on_each_nm2": {"Si*": 11, "Ru(Cp)*": 3.0, "SiCl*": 0.36}, "most_limiting_step": "Ru(cyclo[CCHCHCHCH])* → Ru* + cyclo[CCHCHCHCH]*, in the dose and purge of SiCl4. Its barrier on the bare face is 1.60 eV. Made ten times faster both ways, it raises the growth a few cycles later from 0.0097 to 0.068, the most of 16 tried that pile up no residue. Over the last 20 of 200 more cycles the mean growth is 0.068 with that haste, and 0.0097 without. It makes a bare adatom, which real growth may not need."}}, "RPBE": {"°C": [100, 150, 200, 250, 300, 350, 400], "Ru in a cycle": [0, 0, 0, 0, 0, 0, 0], "Si in a cycle": [0, 0, 0, 0, 0, 0, 0], "Ru from the precursor alone, with no sink for its carbon": [0, 0, 0, 0, 0, 0, 0], "Ru from the precursor alone, if its residues can form solids, and its carbon graphite, with no barrier": [0, 0, 0, 0, 0, 0, 0], "C left in broken ligands by its first dose": [0, 0, 0, 0, 0, 0, 0], "at_400_°C_where_the_cycles_give_no_growth": {"left_on_each_nm2": {}, "most_limiting_step": "RuCp2* → Ru(cyclo[CCHCHCHCH])(Cp)* + H*, in the dose and purge of RuCp2. Its barrier on the bare face is 0.67 eV. Made ten times faster both ways, it raises the growth a few cycles later from 3.8e-07 to 3.8e-06, the most of 21 tried that pile up no residue. Over the last 20 of 200 more cycles the mean growth is 3.8e-06 with that haste, and 3.8e-07 without."}}, "rev-vdW-DF2, if every adsorbate crowds every other": {"50 to 200 °C": "no growth of RuSi", "225 °C": "no growth of RuSi, with solid C favoured", "250 °C": "no growth of RuSi", "275 °C": "self-limited growth, off the film's composition, with solid C favoured", "300 °C": "self-limited growth, off the film's composition", "325 to 350 °C": "self-limited growth, off the film's composition, with solid C favoured", "375 to 525 °C": "self-limited growth, off the film's composition", "550 to 650 °C": "self-limited growth, off the film's composition; the precursor by itself deposits more if its residues can form RuC (which is unstable to its elements at 300 °C, and so stands for an impure film)"}, "rev-vdW-DF2, if a metal atom can join or leave the film with one halogen, as at a kink": {"50 to 175 °C": "no growth of RuSi", "200 to 250 °C": "no growth of RuSi, with solid SiC favoured", "275 to 325 °C": "self-limited growth, off the film's composition, with solid SiC favoured", "350 °C": "self-limited growth, off the film's composition, with solid C favoured", "375 to 450 °C": "self-limited growth", "475 to 650 °C": "self-limited growth, off the film's composition"}}, "one_simulated_cycle": {"about": "Cycle 41 of rev-vdW-DF2's simulation at 400 °C, on each nm². Only the largest amounts are given.", "doses": [{"dose": "RuCp2", "gases_given_off_less_taken_up": {"H2(g)": 3.0, "RuCp2(g)": -1.4, "C2H2(g)": 0.8}, "left_after_its_purge": {"CHCHC*": 3.1, "C2*": 1.4, "CHC*": 0.11, "cyclo[CCHCHCHCH]*": 0.074}, "change_in_solids": {"RuSi(s)": -2.5, "Ru4Si3(s)": 0.91, "Ru(s)": 0.23, "Ru5Si3(s)": 0.065}}, {"dose": "SiCl4", "gases_given_off_less_taken_up": {"HCl(g)": 1.9, "SiCl4(g)": -1.6, "SiCl2(g)": 0.12, "C2H2(g)": 0.025, "H2(g)": 0.013}, "left_after_its_purge": {"Cl*": 3.6, "C2*": 2.9, "CHCHC*": 2.2, "SiCl3*": 0.17}, "change_in_solids": {"RuSi(s)": 4.0, "Ru4Si3(s)": -0.85, "Ru(s)": -0.22, "Ru5Si3(s)": -0.059, "Ru2Si(s)": -0.031}}, {"dose": "H2", "gases_given_off_less_taken_up": {"H2(g)": -12, "C2H4(g)": 5.2, "HCl(g)": 4.2, "C2H2(g)": 0.57, "CH4(g)": 0.38, "CpH(g)": 0.15}, "left_after_its_purge": {}, "change_in_solids": {"Ru2Si3(s)": 0.14, "Ru4Si3(s)": -0.057, "RuSi(s)": -0.023}}]}, "simulated_window_up_to_400_°C": {"rev-vdW-DF2": "375 to 400 °C", "r²SCAN+rVV10": "400 °C", "optB88-vdW": "375 to 400 °C", "RPBE": "none", "agreement": "The functionals disagree on whether there is one.", "rev-vdW-DF2, if every adsorbate crowds every other": "none", "rev-vdW-DF2, if a metal atom can join or leave the film with one halogen, as at a kink": "375 to 400 °C", "what the precursor's own deposition leaves of each window if its carbon can also become graphite with no barrier": {"rev-vdW-DF2": "none", "r²SCAN+rVV10": "none", "optB88-vdW": "none"}, "caveat": "Within rev-vdW-DF2's window, a long dose of the precursor by itself favours solid C. It might go on decomposing on that solid, which the model can't show, so a real window may end far lower.", "solids_within_a_cycle": "At 400 °C rev-vdW-DF2 favours solid C after RuCp2, by 1.15 eV an atom; and C after SiCl4, by 1.49 eV an atom. The model keeps such atoms on top, for another dose to remove, so a real film may be less pure, or that solid.", "self-limited growth, without the window's other conditions": {"rev-vdW-DF2": "275 to 400 °C", "r²SCAN+rVV10": "300 to 400 °C", "optB88-vdW": "250 to 400 °C", "RPBE": "none"}}}